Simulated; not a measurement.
{"film": "amorphous In–Ga oxide (In:Ga = 2:1)", "defect": "one added H", "method": "Plane-wave PAW DFT in VASP 6.6.1, with the potentials In_d, Ga_d_GW, Zn, O and H, at 450 eV, in a periodic amorphous cell of about 72 metal atoms, made self-consistent at the one k-point (¼, ¼, ¼). Each run begins with a rough one in PBEsol, which in a charged cell gives a BRMIX warning, as it starts from neutral atoms. Every run is a single point at a structure that r²SCAN relaxed in our DFT code, in a cell that a learned potential had quenched. A defect's structure is a minimum from a search about one site. It needn't be the lowest there, nor its charge the stable one. The cell has one defect for about 100 O, and a uniform background cancels any charge. Its O are matched to the perfect film's by the least movement, which also names any vacant site, and a distance from the defect is from the nearest of that site and its H. r²SCAN and LAK are meta-GGAs, and HSE06 is a screened hybrid. A quadrupole coupling, as NMR sees it, is C_Q = eQV_zz/h, where V_zz is the largest principal value in size of the electric field gradient at the nucleus, with the atoms at rest and no spin. η is that tensor's asymmetry, from 0 to 1, and near 1 the sign of C_Q means little. Q is 2.85783 for ²H, −25.58 for ¹⁷O, 772 for ¹¹⁵In, 107 for ⁷¹Ga and 122 for ⁶⁷Zn, in mb (Pyykkö, Mol. Phys. 116, 1328, 2018), the last good to 8%. The cores are frozen, so their polarisation is left out. The atoms described are any H, any hydroxyl's O, the nearest metal to any H on metal and, where electrons are trapped, the nearby metal or pair of metals whose spheres gain most s electrons in r²SCAN. Beside an H, those must also match the metals that hold the electrons in our DFT code. If that leaves no O or no metal, the most changed one is added, which is that within 4 Å whose 1s level the defect moves most, up or down. In, Ga and Zn count as bonded to O within 2.65, 2.35 and 2.5 Å, and to H within 2.45, 2.2 and 2.25, and H to O within 1.3.", "film's_making": "The film is modelled by 8 cubic, periodic and stoichiometric cells of 180 atoms, with no surface and no hydrogen of their own. A learned potential cooled each from a melt, at 10 K/ps from 1,900 to 700 K, at no pressure. r²SCAN relaxed the cells to zero pressure, though a cube keeps a shear stress of about 1 GPa, and aged them: it put a vacancy (neutral, and +2) or a proton at each O, or a hydride beside each metal atom, relaxed, undid that and relaxed again, and kept any form that was over 0.04 eV lower with no O–O or metal–metal bond. A wider search can still find lower ones. A sputtered or ALD film isn't made so, and its structure may differ.", "known_errors": "Against PySCF's r²SCAN with all electrons in 11 small molecules, the gradients at In, Ga and Zn were on average 10 to 12% too small with the usual potentials, and 2 to 4% with semicore ones, which free the next s and p shells. With either they were about 4% too small at O, and 3% too large at H. In four cells of amorphous InGaZnO₄, semicore potentials raised In's by 10%, Ga's by 9% and Zn's by 4%. No value here is corrected for that. In five defects' cells with the usual potentials, a cutoff of 600 eV or four k-points moved an element's in r²SCAN by under 1% on average. No larger cell was tried, and no second code has repeated a film.", "lab_check": "Against seven measured couplings of Zn, Ga and O in crystalline oxides and hydroxides, r²SCAN's median miss was 20%, which misses our bar of 15%, LAK's 20% and HSE06's 18%. r²SCAN's were 20 to 26% too small at three Ga, 43% at the one Zn, and up to 17% too large at three O. With semicore potentials, which we tried afterwards, its median miss was 18%. We found none at In or H, or in a film.", "series": "Quadrupole couplings: added H atoms in amorphous In–Ga oxide (In:Ga = 2:1)", "cell": {"name": "cell 8, site 142", "atoms_with_no_defect": "In48 Ga24 O108", "side_Å": 13.11, "film's_density_g/cm³": 6.44}, "charge": "−1", "hydrogen_is": "H on metal", "atoms_within_4_Å_of_the_defect_or_described_below,_by_their_numbers_in_this_cell,_xyz_in_Å": "H 180: 0.00 0.00 0.00; In 20: 0.91 -1.59 0.01; In 1: 0.04 1.50 -1.29; O 93: 1.82 1.59 -0.13; O 74: -1.22 -2.23 0.19; O 136: -2.04 1.04 -1.55; O 117: -0.12 -0.56 -2.78; In 22: -1.54 -1.44 2.11; O 82: 0.51 -1.72 2.45; O 142: 2.87 -0.93 0.66; O 116: -2.98 -0.31 1.14; O 125: -0.36 2.48 2.06; O 115: 2.00 -2.05 -1.74; In 23: 1.80 2.22 1.87; Ga 52: -1.87 -0.14 -2.99; O 134: -0.42 3.47 -0.66; In 40: -3.17 -1.69 -0.44; In 39: 3.51 0.60 -0.73; O 138: 0.84 -3.71 0.59; O 80: -1.32 0.03 3.68; Ga 61: 0.94 -2.01 -3.27; O 76: 0.20 2.27 -3.27", "about_this_form": ["This form came from a search for H on metal, which usually isn't the lowest at this charge: in r²SCAN a hydroxyl beside a metal–metal bond is often lower.", "The film doesn't go back once this defect is undone, so its changes include a lasting rearrangement."], "nuclei": [{"nucleus": "²H of atom 180", "is": "an H on metal", "neighbours_(and_how_many_O_each_metal_has)": "In at 1.83 Å (5 O), In at 1.98 Å (5 O); nearest O at 2.42 and 2.55 Å", "C_Q_MHz": {"r²SCAN": 0.057, "LAK": 0.06, "HSE06": 0.059}, "η": {"r²SCAN": 0.31, "LAK": 0.31, "HSE06": 0.33}}, {"nucleus": "¹⁷O of atom 93", "is": "the most changed O within 4 Å", "neighbours_(and_how_many_O_each_metal_has)": "In at 2.04 Å (5 O), In at 2.09 Å (6 O), In at 2.13 Å (5 O)", "from_the_defect_Å": 2.42, "in_the_perfect_film": "In at 2.06 Å (5 O), In at 2.15 Å (6 O), In at 2.28 Å (6 O), In at 2.42 Å (6 O)", "moved_from_there_Å": 1.17, "in_the_perfect_film_in_r²SCAN": {"C_Q_MHz": 2.24, "η": 0.94}, "C_Q_MHz": {"r²SCAN": 6.79, "LAK": 6.33, "HSE06": 7.05}, "η": {"r²SCAN": 0.18, "LAK": 0.21, "HSE06": 0.17}}, {"nucleus": "¹¹⁵In of atom 20", "is": "the nearest metal to an H on metal", "neighbours": "O at 2.12, 2.17, 2.20, 2.23 and 2.48 Å; H at 1.83 Å; nearest metal In at 3.23 Å", "from_the_defect_Å": 1.83, "in_the_perfect_film": "O at 2.12, 2.14, 2.15, 2.20, 2.29 and 2.40 Å; nearest metal Ga at 3.21 Å", "moved_from_there_Å": 0.23, "in_the_perfect_film_in_r²SCAN": {"C_Q_MHz": 141, "η": 0.87}, "C_Q_MHz": {"r²SCAN": 219, "LAK": 217, "HSE06": 226}, "η": {"r²SCAN": 0.82, "LAK": 0.82, "HSE06": 0.82}}], "other_atoms_within_4_Å": {"columns": "the atom (and its neighbours), its distance from the defect in Å, C_Q in MHz in the perfect film in r²SCAN, the same here in r²SCAN, LAK and HSE06, and η here in r²SCAN", "rows": ["In 1 (5 O and 1 H, was 5 O) 1.98 216 189 187 196 0.73", "O 74 (In4) 2.55 -2.45 1.78 1.63 1.92 0.78", "O 136 (In2Ga) 2.77 3.92 4.58 4.27 4.78 0.42", "O 117 (InGa2) 2.84 5.48 4.91 4.62 5.12 0.54", "In 22 (5 O) 2.98 225 219 216 230 0.23", "O 82 (In3Ga) 3.04 1.53 -1.47 -1.36 1.64 0.97", "O 142 (In2Ga) 3.09 5.01 5.29 4.95 5.51 0.21", "O 116 (In3) 3.20 5.26 5.14 4.68 5.45 0.51", "O 125 (InGa2) 3.25 5.29 5.05 4.67 5.32 0.09", "O 115 (In2Ga) 3.35 5.90 5.51 5.11 5.79 0.24", "In 23 (6 O) 3.41 -233 -165 -163 -174 0.35", "Ga 52 (4 O) 3.53 14.9 -12.8 -12.8 -13.3 0.86", "O 134 (In2Ga) 3.56 5.41 5.09 4.82 5.29 0.46", "In 40 (6 O) 3.62 -205 -174 -172 -183 0.66", "In 39 (5 O, was 6 O) 3.63 -123 330 327 347 0.82", "O 138 (In2Ga2) 3.85 -2.36 -2.08 -2.01 -2.17 0.42", "O 80 (In3Ga) 3.90 -2.99 -3.18 -3.05 -3.28 0.38", "Ga 61 (5 O) 3.95 -6.7 -7.7 -7.6 -7.9 0.67", "O 76 (In2Ga) 3.98 5.34 5.77 5.39 6.04 0.67"]}, "run_times": ["r²SCAN ground state, with core levels and field gradients, in VASP, 2 runs (180 to 181 atoms): 663 to 670 s each on 16 vCPUs (AMD EPYC, Intel Xeon).", "LAK ground state, with core levels and field gradients, in VASP (181 atoms): 1,144 s on 16 vCPUs (AMD EPYC).", "HSE06 ground state, with core levels and field gradients, in VASP (181 atoms): 3,452 s on 16 vCPUs (Intel Xeon)."]}